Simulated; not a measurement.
{"formula": "Rb2PbPuO6", "space_group": "R-3m", "property": "electric field gradients and quadrupole couplings", "method": {"name": "r²SCAN", "program": "dft", "known_error": "In our tests on 74 crystals, none a known magnet or with a U, 83 quadrupole couplings lay typically 10% from the measured ones, but small ones can be far off, and in four salts with nearly degenerate d orbitals Fe's Mössbauer splittings were mostly 1.6 to 3 times too large."}, "notes": ["The gradients are for atoms at rest. Vzz is the tensor's principal value of largest size. A coupling is the size of eQVzz/h, for the isotope's tabulated quadrupole moment Q (Stone, IAEA, INDC(NDS)-0833, 2021). A site's number counts its element's sites in the structure's order.", "Spin–orbit coupling is left out, which can move the gradients at and beside Pb and Pu. In our tests it moved some heavy elements' by next to nothing, and Bi's in Bi₂Se₃ by over half.", "We haven't compared a gradient at Pb1 and Pb2 with measurement, so the known error doesn't cover it.", "The gradients are those of the magnetic state, whose order, uneven filling of the orbitals or slight distortion can give a site a gradient or an asymmetry that the structure's symmetry forbids. Where it makes a site's atoms differ, the largest is given. An NQR line leaves out the hyperfine field of that order, which would split it.", "The remaining notes are on the crystal's structure and ground state.", "A partly filled 5f shell has several states in r²SCAN, and a calculation can end in one that is up to 0.1 eV per atom above the lowest, with another gap and another ranking of the magnetic orders. An order of the 5f electrons can distort a crystal far more here than it really does: in our tests it strained a cubic one by 3.5%.", "r²SCAN puts the filled 5f levels of plutonium too high and the empty ones too low, so the real gap may be much wider than r²SCAN's, as it was by 1.5 to 2 eV in our tests of three dioxides.", "r²SCAN can choose the wrong magnetic order, or give one to a crystal that really has none."], "caution": "The crystal's structure or ground state is in some doubt; see the notes after the results.", "structure": {"cell": {"a": 6.108, "c": 30.145}, "sites": [["Rb", "6c", 0, 0, 0.1247], ["Rb", "6c", 0, 0, 0.3747], ["Pb", "3a", 0, 0, 0], ["Pb", "3b", 0, 0, 0.5], ["Pu", "6c", 0, 0, 0.2463], ["O", "18h", 0.1503, 0.8497, 0.7155], ["O", "18h", 0.161, 0.839, 0.2079]], "relaxed_in": "r²SCAN", "starting_structure": "a calculated one from the Alexandria database"}, "values": {"sites": {"Rb1": {"Vzz_1e21_V_per_m2": 0.126, "asymmetry": 0.0, "Vzz_axis": "along c", "isotope": "87Rb", "quadrupole_coupling_size_MHz": 0.408, "highest_NQR_line_MHz": 0.204}, "Rb2": {"Vzz_1e21_V_per_m2": 0.28, "asymmetry": 0.0, "Vzz_axis": "along c", "isotope": "87Rb", "quadrupole_coupling_size_MHz": 0.91, "highest_NQR_line_MHz": 0.455}, "Pb1": {"Vzz_1e21_V_per_m2": -3.73, "asymmetry": 0.0}, "Pb2": {"Vzz_1e21_V_per_m2": 2.17, "asymmetry": 0.0}, "Pu": {"Vzz_1e21_V_per_m2": null}, "O1": {"Vzz_1e21_V_per_m2": 6.87, "asymmetry": 0.02, "isotope": "17O", "quadrupole_coupling_size_MHz": 4.25, "highest_NQR_line_MHz": 1.28}, "O2": {"Vzz_1e21_V_per_m2": 11.1, "asymmetry": 0.0, "isotope": "17O", "quadrupole_coupling_size_MHz": 6.89, "highest_NQR_line_MHz": 2.07}}}, "ground_state": {"method": "r²SCAN", "program": "dft", "energy_above_hull_meV_per_atom": 34, "magnetic_order": "antiferromagnetic"}, "notes_on_the_results": {"notes": ["In 10²¹ V/m², Vzz comes out as +4.43 (asymmetry 0.00) at Pu. That isn't given as a value, since the f shell may be partly filled, and this calculation can't be relied on for which of its orbitals are filled.", "The remaining notes are on the crystal's structure and ground state.", "The crystal's relaxation began in space group Fm-3m with 10 atoms in the primitive cell, and didn't keep that symmetry.", "The ground state's moments on plutonium are the spins alone, without the orbital moments that spin–orbit coupling brings. The real moments on plutonium, and their order, may be quite different, or they may vanish.", "Against the structure on which the magnetic orders were first compared, the lowest one's relaxation shifts atoms by up to 0.15 Å.", "The ground state's band edges weren't searched for again with spin–orbit coupling, so its gap with that may be too wide."]}, "run_times": {"this_property": ["r²SCAN single point with electric field gradients (40 atoms, 100 k-points, spin-polarised): 74 s on 16 vCPUs (Intel Xeon)."]}}